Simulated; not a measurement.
{"formula": "C11H11Br2NO5", "space_group": "P-1", "property": "orbital make-up of the electronic states", "method": {"name": "r²SCAN+rVV10, with Löwdin's projections of the states", "program": "our DFT code", "known_error": "In our tests on 61 crystals, our DFT code and VASP agreed within 0.05 eV on a centre and 1 point on a share nine times in ten, but another choice of orbitals often changes a share by 10 to 60% of itself, and typically moves a centre by 0.1 eV, or by 0.3 for an early metal's d and 0.7 for a metal's p."}, "notes": ["Our DFT code projects the states on free atoms' orbitals, made orthogonal by Löwdin's method, and our own script averages over energy, so counts and shares are approximate.", "A shell's centre is the mean energy of the middle 80% of its filled states, over all its element's atoms, and its marks are the means around their 10% and 90% points. Its count includes its share of the bonds, so a formally empty shell has one too.", "What a shell has below the lowest energy that is counted, as in the 2s bands of N, O and F, is left out, so its count can be short.", "Energies are from the valence-band top, and states are counted down to −12 eV. A shell may have gaps between its marks, so its centre is a mean and needn't be a level. Weight in a distant band can pull a mark far out, and the centre too.", "The shares of the highest filled and the lowest empty state are means over any states that are degenerate with them. Those within 0.3 eV can differ, since a flatter band nearby can outweigh that state.", "The rest of the states lies in shells that aren't named, such as most elements' outer s, or in no orbital, as between the atoms.", "These states are calculated without spin–orbit coupling, which would split Br 4p.", "The remaining notes are on the crystal's structure and ground state.", "In a crystal of molecules, the gap in r²SCAN+rVV10 was typically 35 to 45% narrower than by G₀W₀ in our tests."], "values": {"filled_shells": {"C 2p": {"electrons_per_atom": 2.5, "centre_eV": -5.82, "lower_mark_eV": -9.5, "upper_mark_eV": -1.9}, "H 1s": {"electrons_per_atom": 0.6, "centre_eV": -5.84, "lower_mark_eV": -9.6, "upper_mark_eV": -2.7}, "O 2p": {"electrons_per_atom": 4.3, "centre_eV": -4.63, "lower_mark_eV": -8.7, "upper_mark_eV": -1.7}, "N 2p": {"electrons_per_atom": 3.0, "centre_eV": -4.99, "lower_mark_eV": -9.4, "upper_mark_eV": -2.1}, "Br 4p": {"electrons_per_atom": 5.0, "centre_eV": -2.77, "lower_mark_eV": -6.0, "upper_mark_eV": -1.3}}, "shares_within_0.3_eV_of_the_valence_band_top_percent": {"C 2p": 66, "Br 4p": 21, "O 2p": 8, "H 1s": 3, "the rest": 2}, "shares_within_0.3_eV_of_the_conduction_band_bottom_percent": {"C 2p": 38, "N 2p": 29, "O 2p": 26, "H 1s": 3, "the rest": 3}, "shares_of_the_highest_filled_state_percent": {"C 2p": 65, "Br 4p": 23, "O 2p": 7, "H 1s": 3, "the rest": 2}, "shares_of_the_lowest_empty_state_percent": {"C 2p": 39, "N 2p": 28, "O 2p": 26, "H 1s": 3, "the rest": 3}}, "structure": {"cell": {"a": 6.376, "b": 10.411, "c": 10.999, "alpha": 64.72, "beta": 78.6, "gamma": 79.47}, "sites": [["C", "2i", -0.0189, 0.0126, 0.3223], ["C", "2i", 0.0911, 0.1972, 0.6833], ["C", "2i", 0.0885, 0.6913, 0.3631], ["C", "2i", 0.0937, 0.6261, 0.1748], ["C", "2i", 0.1464, 0.3178, 0.8264], ["C", "2i", 0.1717, 0.6025, 0.3029], ["C", "2i", 0.1988, 0.2009, 0.7752], ["C", "2i", 0.2377, 0.7146, 0.0467], ["C", "2i", 0.2769, 0.6218, 0.9708], ["C", "2i", 0.3906, 0.6524, 0.8326], ["C", "2i", 0.4158, 0.1792, 0.3542], ["H", "2i", 0.0232, 0.9255, 0.7865], ["H", "2i", 0.0831, 0.9199, 0.6228], ["H", "2i", 0.147, 0.9697, 0.3406], ["H", "2i", 0.1569, 0.8201, 0.9915], ["H", "2i", 0.2144, 0.3528, 0.9743], ["H", "2i", 0.2365, 0.4074, 0.7549], ["H", "2i", 0.3071, 0.5225, 0.3351], ["H", "2i", 0.2593, 0.2429, 0.3492], ["H", "2i", 0.3899, 0.729, 0.0688], ["H", "2i", 0.3996, 0.0668, 0.3874], ["H", "2i", 0.5029, 0.1944, 0.4219], ["O", "2i", 0.1105, 0.4862, 0.1644], ["O", "2i", 0.1538, 0.1009, 0.6263], ["O", "2i", 0.2048, 0.2694, 0.9569], ["O", "2i", 0.4128, 0.5725, 0.7754], ["O", "2i", 0.4644, 0.7791, 0.7801], ["N", "2i", 0.2097, 0.4986, 0.0389], ["Br", "2i", 0.2016, 0.6723, 0.5178], ["Br", "2i", 0.4447, 0.0728, 0.8282]], "relaxed_in": "r²SCAN+rVV10", "starting_structure": "a measured one from the Crystallography Open Database"}, "ground_state": {"method": "r²SCAN+rVV10", "program": "our DFT code", "energy_above_hull_meV_per_atom": 393, "magnetic_order": "none"}, "notes_on_the_results": {"notes": ["The remaining notes are on the crystal's structure and ground state.", "Its volume ends 6% smaller than in the measured structure from which it began. The calculation leaves out thermal and zero-point expansion."]}, "run_times": {"this_property": ["Our DFT code, r²SCAN+rVV10 single point with density of states (60 atoms, 36 k-points, 324-point k-mesh for the density of states): 3.9 min on 16 vCPUs (Intel Xeon)."]}}